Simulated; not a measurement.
{"material": "amorphous Pr₀.₇Ga₀.₃O₁.₅ on Ge", "family": "amorphous insulators on silicon, germanium and other cubic channels", "design": {"channel": "Ge", "host": "Pr", "guest": "Ga", "share": 0.3, "nitrogen": 0}, "what": "one periodic stack of amorphous Pr₀.₇Ga₀.₃O₁.₅ and Ge(001), with two interfaces", "formula": "Ga15Pr35Ge88O91", "method": "A stack is periodic, with two abrupt interfaces on Ge(001), and has no native oxide, interlayer, hydrogen or fixed charge. The insulator has just enough extra anions to take the electrons of the faces' cut bonds. The insulator was melted and quenched between the faces by the learned potential PET-MAD, with every mass set to 25 u, under restraints that keep the channel whole, its back bonds free of anions, the anions apart and the film unpolarised. Then r²SCAN relaxed it for up to about eight steps at one k-point, with the channel's inner planes held, and lined up the two sides by the potentials at their atoms. The insulator's edges are medians over 6 cells of the glass alone, which PET-MAD quenched and r²SCAN relaxed. They are from PBE0 with 1/ε∞ of exact exchange, in one snapshot of PET-MAD's zero-point and 300 K vibrations. The channel's edges are HSE06's at r²SCAN's lattice, with the valence edge raised as spin–orbit coupling raises r²SCAN's. The code is our DFT code, but for the channel's lattice and spin–orbit shift and the glass's ε∞, which are VASP's.", "check_against_measurements": {"summary": "This method failed its check, against internal photoemission from one group on 12 channels and photoemission from seven groups on silicon. Between channels, a change in the insulator's conduction edge over the channel's valence edge was 0.68 eV off (root mean square), where 0.5 was allowed and predicting no change gives 0.70. A change of insulator was 0.69 eV off for electrons, against 0.64, and 0.87 for holes, against 0.92. Without silica, both were about twice as far off as predicting no change. Against internal photoemission, the conduction edges of insulators other than silica lay 0.5 eV too low on silicon, on average, and 0.5 eV too high on germanium. Barriers for holes were 0.7 eV too high on average, and Al₂O₃'s and HfO₂'s on silicon 0.9 to 2.3 eV too high. Nine of the alloy channels weren't compared, SiGe among them. The channel's gap, which the barrier for electrons subtracts, is unchecked, as are the density, the permittivity and the bonds.", "properties": {}}, "known_limit": "Where our DFT code holds a lanthanide's 4f shell in the core, it uses pslibrary's PAW files with an added f projector. That projector was set by agreement with VASP, so a repeat in VASP isn't wholly independent.", "caveats": ["The potential feels no long-range field, and it sets where the ions near the interface end up, and so the interface's dipole. Melting eight pairs again in r²SCAN moved their mean barriers by up to 0.7 eV, and the standard errors leave that out.", "A stack has a gap if r²SCAN gives it over 0.3 eV at its one k-point. The others are averaged in, and the mean is unsound if they are the majority.", "The learned potential treated Pr as La. DFT has Pr with its 4f shell in the core, so the edges leave out any 4f levels.", "By our own rule, a cell is partly crystallised if its cations' strongest Bragg peak is over half a perfect crystal's. Glassy ones have 0.15 to 0.4 of it, and some lie between.", "The hybrid's gaps of these glasses can miss those of real films by about 2 eV either way. Silica's is 9.9 eV against a measured 8.9 (Afanas'ev and Stesmans, 2000)."], "this_stack": {"electron_barrier_ev": 2.153, "hole_barrier_ev": 2.383, "r2scan_gap_at_one_k_point_ev": 0.885}, "mean_of_all_stacks": {"electron_barrier_ev": 2.487, "hole_barrier_ev": 2.048, "percent_with_a_gap": 80.0}, "partly_crystallised": false, "strongest_bragg_peak_of_the_cations": 0.285, "mean_atom_of_the_channel_faces": {"bonds_to_insulator_anions": 2.062, "bonds_to_insulator_cations": 0.0, "bonds_along_the_face": 0.0, "share_with_under_four_bonds": 0.0}, "largest_force_left_ev_angstrom": 0.447, "quench_ps": 13.8, "structure_from_learned_potential": {"lattice_angstrom": [[11.361, 0.0, 0.0], [0.0, 11.361, 0.0], [0.0, 0.0, 33.021]], "sites_fractional": [["Ge", 0.0151, 0.0149, 0.4334], ["Ge", 0.2322, 0.2286, 0.4323], ["Ge", 0.0262, 0.507, 0.4283], ["Ge", 0.2377, 0.721, 0.4341], ["Ge", 0.5234, 0.0164, 0.4345], ["Ge", 0.7312, 0.2333, 0.4273], ["Ge", 0.5099, 0.5127, 0.424], ["Ge", 0.733, 0.727, 0.4318], ["Ge", 0.131, 0.3685, 0.3859], ["Ge", 0.3768, 0.12, 0.3904], ["Ge", 0.1253, 0.8683, 0.3924], ["Ge", 0.372, 0.6278, 0.3849], ["Ge", 0.6221, 0.3691, 0.384], ["Ge", 0.879, 0.123, 0.3882], ["Ge", 0.6306, 0.8771, 0.3898], ["Ge", 0.8757, 0.6186, 0.3893], ["Ge", 0.9988, 0.2498, 0.3443], ["Ge", 0.2494, 0.9951, 0.347], ["Ge", 0.9985, 0.7495, 0.3465], ["Ge", 0.251, 0.4983, 0.3434], ["Ge", 0.4931, 0.2454, 0.344], ["Ge", 0.7527, 0.9997, 0.3452], ["Ge", 0.5017, 0.7555, 0.3451], ["Ge", 0.751, 0.4979, 0.3443], ["Ge", 0.125, 0.125, 0.301], ["Ge", 0.375, 0.375, 0.301], ["Ge", 0.125, 0.625, 0.301], ["Ge", 0.375, 0.875, 0.301], ["Ge", 0.625, 0.125, 0.301], ["Ge", 0.875, 0.375, 0.301], ["Ge", 0.625, 0.625, 0.301], ["Ge", 0.875, 0.875, 0.301], ["Ge", 0.0, 0.0, 0.258], ["Ge", 0.25, 0.25, 0.258], ["Ge", 0.0, 0.5, 0.258], ["Ge", 0.25, 0.75, 0.258], ["Ge", 0.5, 0.0, 0.258], ["Ge", 0.75, 0.25, 0.258], ["Ge", 0.5, 0.5, 0.258], ["Ge", 0.75, 0.75, 0.258], ["Ge", 0.125, 0.375, 0.215], ["Ge", 0.375, 0.125, 0.215], ["Ge", 0.125, 0.875, 0.215], ["Ge", 0.375, 0.625, 0.215], ["Ge", 0.625, 0.375, 0.215], ["Ge", 0.875, 0.125, 0.215], ["Ge", 0.625, 0.875, 0.215], ["Ge", 0.875, 0.625, 0.215], ["Ge", 0.0, 0.25, 0.172], ["Ge", 0.25, 0.0, 0.172], ["Ge", 0.0, 0.75, 0.172], ["Ge", 0.25, 0.5, 0.172], ["Ge", 0.5, 0.25, 0.172], ["Ge", 0.75, 0.0, 0.172], ["Ge", 0.5, 0.75, 0.172], ["Ge", 0.75, 0.5, 0.172], ["Ge", 0.125, 0.125, 0.129], ["Ge", 0.375, 0.375, 0.129], ["Ge", 0.125, 0.625, 0.129], ["Ge", 0.375, 0.875, 0.129], ["Ge", 0.625, 0.125, 0.129], ["Ge", 0.875, 0.375, 0.129], ["Ge", 0.625, 0.625, 0.129], ["Ge", 0.875, 0.875, 0.129], ["Ge", 1.0, 0.9954, 0.0846], ["Ge", 0.2556, 0.2471, 0.0856], ["Ge", 0.0032, 0.4959, 0.0853], ["Ge", 0.2464, 0.7574, 0.0844], ["Ge", 0.4945, 0.0029, 0.0863], ["Ge", 0.7496, 0.2527, 0.0855], ["Ge", 0.4993, 0.5004, 0.0845], ["Ge", 0.7525, 0.7506, 0.0855], ["Ge", 0.1363, 0.3747, 0.0425], ["Ge", 0.3864, 0.1348, 0.0406], ["Ge", 0.1216, 0.876, 0.0372], ["Ge", 0.3786, 0.6373, 0.0431], ["Ge", 0.6217, 0.3707, 0.041], ["Ge", 0.8784, 0.1285, 0.0437], ["Ge", 0.6227, 0.8804, 0.0454], ["Ge", 0.879, 0.6228, 0.0436], ["Ge", 0.0236, 0.232, 0.0015], ["Ge", 0.2354, 0.0278, 0.9995], ["Ge", 0.014, 0.7208, 0.9953], ["Ge", 0.2489, 0.5211, 0.0016], ["Ge", 0.5273, 0.244, 0.987], ["Ge", 0.7344, 0.0185, 0.0036], ["Ge", 0.5218, 0.7446, 0.9992], ["Ge", 0.7375, 0.5133, 0.0009], ["O", 0.1354, 0.6076, 0.449], ["Pr", 0.1634, 0.9358, 0.606], ["Pr", 0.2442, 0.7831, 0.7657], ["Pr", 0.1924, 0.4633, 0.7138], ["O", 0.4047, 0.3059, 0.8281], ["O", 0.5756, 0.3473, 0.9486], ["O", 0.4364, 0.6679, 0.6526], ["O", 0.2327, 0.8038, 0.8828], ["Pr", 0.7529, 0.2772, 0.9189], ["Pr", 0.8407, 0.475, 0.52], ["O", 0.7465, 0.3047, 0.5476], ["O", 0.2019, 0.7293, 0.6138], ["O", 0.8974, 0.1926, 0.5987], ["O", 0.2643, 0.254, 0.7404], ["O", 0.9482, 0.7172, 0.9467], ["Ga", 0.3852, 0.2658, 0.7011], ["O", 0.051, 0.5843, 0.8722], ["O", 0.0179, 0.325, 0.6926], ["O", 0.1045, 0.9356, 0.8041], ["O", 0.2934, 0.9553, 0.9556], ["O", 0.0141, 0.3762, 0.5547], ["O", 0.6373, 0.1188, 0.9736], ["O", 0.7013, 0.7212, 0.6462], ["O", 0.8781, 0.0891, 0.7921], ["Pr", 0.5427, 0.8487, 0.6351], ["O", 0.6256, 0.1321, 0.4532], ["Pr", 0.4828, 0.0233, 0.9222], ["O", 0.3018, 0.5159, 0.7781], ["O", 0.7949, 0.4972, 0.9504], ["Ga", 0.4909, 0.9156, 0.8152], ["O", 0.6608, 0.2366, 0.7995], ["O", 0.0774, 0.6296, 0.5399], ["Ga", 0.8929, 0.958, 0.9219], ["O", 0.5481, 0.9125, 0.868], ["Pr", 0.0312, 0.6159, 0.61], ["O", 0.9016, 0.3399, 0.8767], ["Ga", 0.5278, 0.1994, 0.8293], ["O", 0.9445, 0.5791, 0.7174], ["O", 0.1426, 0.863, 0.5373], ["O", 0.7991, 0.9248, 0.9661], ["O", 0.2666, 0.0789, 0.8798], ["O", 0.9585, 0.9441, 0.7215], ["O", 0.4028, 0.783, 0.8135], ["O", 0.9996, 0.4326, 0.4737], ["O", 0.2789, 0.2656, 0.4815], ["O", 0.3763, 0.5227, 0.8599], ["Pr", 0.2475, 0.1226, 0.8023], ["Pr", 0.0649, 0.1898, 0.8959], ["O", 0.5544, 0.311, 0.7215], ["O", 0.3791, 0.4262, 0.684], ["O", 0.6075, 0.6312, 0.4428], ["Pr", 0.3792, 0.3576, 0.9095], ["O", 0.601, 0.7742, 0.5677], ["O", 0.1209, 0.6026, 0.9831], ["O", 0.4777, 0.9557, 0.4809], ["O", 0.0483, 0.4277, 0.7752], ["Ga", 0.2901, 0.7344, 0.6608], ["Pr", 0.0078, 0.4909, 0.9281], ["Ga", 0.6954, 0.6523, 0.5935], ["O", 0.3248, 0.9023, 0.6578], ["O", 0.2432, 0.9968, 0.7391], ["O", 0.585, 0.1692, 0.8802], ["O", 0.2652, 0.2018, 0.6586], ["Pr", 0.6999, 0.6689, 0.807], ["Pr", 0.6673, 0.1248, 0.722], ["O", 0.6808, 0.9231, 0.6954], ["Pr", 0.1023, 0.2756, 0.6131], ["Pr", 0.4251, 0.1486, 0.6102], ["Ga", 0.2156, 0.717, 0.5333], ["Ga", 0.9599, 0.95, 0.7769], ["Ga", 0.6404, 0.3652, 0.7644], ["O", 0.9491, 0.9858, 0.4803], ["O", 0.6262, 0.6599, 0.8729], ["O", 0.7657, 0.3159, 0.4701], ["Ga", 0.3679, 0.9835, 0.7048], ["O", 0.2771, 0.3359, 0.5735], ["O", 0.8493, 0.5474, 0.8059], ["O", 0.5188, 0.7993, 0.9483], ["O", 0.0979, 0.2403, 0.828], ["O", 0.0895, 0.6722, 0.7934], ["O", 0.1204, 0.1148, 0.557], ["Ga", 0.6013, 0.8358, 0.7341], ["O", 0.3471, 0.9812, 0.5738], ["O", 0.3277, 0.4891, 0.9579], ["O", 0.3272, 0.5996, 0.5469], ["O", 0.6348, 0.5137, 0.5241], ["O", 0.8317, 0.9823, 0.5552], ["O", 0.9555, 0.2849, 0.9568], ["Ga", 0.2114, 0.9461, 0.906], ["Pr", 0.0299, 0.7795, 0.8542], ["Pr", 0.1001, 0.1298, 0.706], ["O", 0.1271, 0.1298, 0.9776], ["O", 0.1318, 0.1129, 0.4508], ["O", 0.2992, 0.7484, 0.4824], ["Pr", 0.3728, 0.4762, 0.6122], ["O", 0.668, 0.6888, 0.7328], ["O", 0.2149, 0.6818, 0.7057], ["Pr", 0.7216, 0.3189, 0.6175], ["O", 0.4644, 0.1099, 0.6936], ["O", 0.4947, 0.1535, 0.5395], ["O", 0.7601, 0.1676, 0.6685], ["O", 0.1697, 0.3658, 0.9007], ["Pr", 0.5903, 0.5429, 0.6814], ["O", 0.7945, 0.3577, 0.745], ["O", 0.5179, 0.3143, 0.6214], ["O", 0.4541, 0.07, 0.8044], ["O", 0.449, 0.4716, 0.4709], ["O", 0.6105, 0.0213, 0.6061], ["O", 0.6306, 0.8951, 0.786], ["O", 0.4083, 0.1929, 0.9546], ["Pr", 0.5076, 0.6551, 0.512], ["Pr", 0.9299, 0.8214, 0.5254], ["Pr", 0.617, 0.9879, 0.5385], ["O", 0.7865, 0.4625, 0.6641], ["Pr", 0.5703, 0.3197, 0.5085], ["O", 0.6052, 0.527, 0.6109], ["Ga", 0.4241, 0.4645, 0.8086], ["O", 0.8328, 0.8505, 0.8846], ["O", 0.7806, 0.7553, 0.4814], ["O", 0.9557, 0.8129, 0.6328], ["Pr", 0.1847, 0.4346, 0.519], ["Pr", 0.9295, 0.1706, 0.5323], ["O", 0.1587, 0.4763, 0.6373], ["O", 0.0498, 0.9641, 0.9097], ["Pr", 0.7318, 0.7133, 0.9269], ["O", 0.6369, 0.6353, 0.9886], ["Ga", 0.8904, 0.421, 0.7036], ["Pr", 0.9028, 0.3027, 0.8064], ["Pr", 0.7532, 0.9923, 0.8389], ["Pr", 0.4211, 0.7121, 0.8818], ["Pr", 0.2797, 0.0561, 0.5159], ["Ga", 0.9746, 0.5747, 0.7729], ["O", 0.8407, 0.6344, 0.5697], ["O", 0.4438, 0.8546, 0.7279], ["O", 0.8477, 0.0976, 0.8973], ["O", 0.0519, 0.0694, 0.6452], ["Pr", 0.8585, 0.7728, 0.6926], ["O", 0.8673, 0.8357, 0.8038], ["Pr", 0.8483, 0.0224, 0.6284], ["Pr", 0.1664, 0.463, 0.8326], ["O", 0.576, 0.4906, 0.7912]]}, "structure_after_r2scan": {"lattice_angstrom": [[11.361, 0.0, 0.0], [0.0, 11.361, 0.0], [0.0, 0.0, 33.021]], "sites_fractional": [["Ge", 0.0173, 0.0227, 0.4352], ["Ge", 0.2269, 0.236, 0.4285], ["Ge", 0.0198, 0.508, 0.4265], ["Ge", 0.2337, 0.7191, 0.4334], ["Ge", 0.523, 0.0089, 0.4348], ["Ge", 0.7318, 0.2265, 0.4286], ["Ge", 0.512, 0.5206, 0.426], ["Ge", 0.738, 0.7246, 0.4321], ["Ge", 0.1237, 0.3717, 0.3835], ["Ge", 0.3767, 0.119, 0.3914], ["Ge", 0.1229, 0.8719, 0.3937], ["Ge", 0.373, 0.6282, 0.3851], ["Ge", 0.6255, 0.3719, 0.3872], ["Ge", 0.8799, 0.1224, 0.388], ["Ge", 0.6358, 0.8768, 0.3903], ["Ge", 0.8732, 0.6194, 0.3873], ["Ge", 0.9966, 0.2486, 0.3429], ["Ge", 0.249, 0.996, 0.347], ["Ge", 0.9993, 0.7513, 0.346], ["Ge", 0.2512, 0.4991, 0.3429], ["Ge", 0.4955, 0.2473, 0.3453], ["Ge", 0.7531, 0.9997, 0.3445], ["Ge", 0.504, 0.756, 0.3451], ["Ge", 0.7498, 0.4965, 0.3436], ["Ge", 0.125, 0.125, 0.301], ["Ge", 0.375, 0.375, 0.301], ["Ge", 0.125, 0.625, 0.301], ["Ge", 0.375, 0.875, 0.301], ["Ge", 0.625, 0.125, 0.301], ["Ge", 0.875, 0.375, 0.301], ["Ge", 0.625, 0.625, 0.301], ["Ge", 0.875, 0.875, 0.301], ["Ge", 0.0, 0.0, 0.258], ["Ge", 0.25, 0.25, 0.258], ["Ge", 0.0, 0.5, 0.258], ["Ge", 0.25, 0.75, 0.258], ["Ge", 0.5, 0.0, 0.258], ["Ge", 0.75, 0.25, 0.258], ["Ge", 0.5, 0.5, 0.258], ["Ge", 0.75, 0.75, 0.258], ["Ge", 0.125, 0.375, 0.215], ["Ge", 0.375, 0.125, 0.215], ["Ge", 0.125, 0.875, 0.215], ["Ge", 0.375, 0.625, 0.215], ["Ge", 0.625, 0.375, 0.215], ["Ge", 0.875, 0.125, 0.215], ["Ge", 0.625, 0.875, 0.215], ["Ge", 0.875, 0.625, 0.215], ["Ge", 0.0, 0.25, 0.172], ["Ge", 0.25, 0.0, 0.172], ["Ge", 0.0, 0.75, 0.172], ["Ge", 0.25, 0.5, 0.172], ["Ge", 0.5, 0.25, 0.172], ["Ge", 0.75, 0.0, 0.172], ["Ge", 0.5, 0.75, 0.172], ["Ge", 0.75, 0.5, 0.172], ["Ge", 0.125, 0.125, 0.129], ["Ge", 0.375, 0.375, 0.129], ["Ge", 0.125, 0.625, 0.129], ["Ge", 0.375, 0.875, 0.129], ["Ge", 0.625, 0.125, 0.129], ["Ge", 0.875, 0.375, 0.129], ["Ge", 0.625, 0.625, 0.129], ["Ge", 0.875, 0.875, 0.129], ["Ge", 0.9998, 0.9949, 0.0842], ["Ge", 0.2537, 0.2481, 0.0854], ["Ge", 0.002, 0.4967, 0.0856], ["Ge", 0.2457, 0.7583, 0.0844], ["Ge", 0.4923, 0.0051, 0.0863], ["Ge", 0.7486, 0.2534, 0.0854], ["Ge", 0.4991, 0.5011, 0.0845], ["Ge", 0.7513, 0.7512, 0.0858], ["Ge", 0.1325, 0.3749, 0.0419], ["Ge", 0.3838, 0.1367, 0.0394], ["Ge", 0.1213, 0.8759, 0.0356], ["Ge", 0.3752, 0.6361, 0.0428], ["Ge", 0.62, 0.3708, 0.0399], ["Ge", 0.8767, 0.1279, 0.0432], ["Ge", 0.6208, 0.8815, 0.0456], ["Ge", 0.8757, 0.6217, 0.0437], ["Ge", 0.0191, 0.2334, 0.0003], ["Ge", 0.2334, 0.0314, 0.9978], ["Ge", 0.0099, 0.7164, 0.9952], ["Ge", 0.2443, 0.5207, 0.001], ["Ge", 0.5205, 0.248, 0.9856], ["Ge", 0.7315, 0.0183, 0.0031], ["Ge", 0.5202, 0.7447, 0.9997], ["Ge", 0.734, 0.5156, 0.0003], ["O", 0.1358, 0.6009, 0.4463], ["Pr", 0.1623, 0.9517, 0.6033], ["Pr", 0.2358, 0.7959, 0.7659], ["Pr", 0.1816, 0.4719, 0.7143], ["O", 0.4023, 0.308, 0.832], ["O", 0.5696, 0.3492, 0.9477], ["O", 0.4236, 0.6715, 0.6509], ["O", 0.2285, 0.8149, 0.8812], ["Pr", 0.7473, 0.277, 0.9185], ["Pr", 0.8437, 0.5041, 0.5224], ["O", 0.7468, 0.3353, 0.5496], ["O", 0.1925, 0.7444, 0.6145], ["O", 0.8841, 0.2107, 0.6003], ["O", 0.2551, 0.2608, 0.7412], ["O", 0.9405, 0.7161, 0.9476], ["Ga", 0.3776, 0.2784, 0.7028], ["O", 0.0432, 0.5927, 0.8713], ["O", 0.0096, 0.3348, 0.6924], ["O", 0.1003, 0.9452, 0.804], ["O", 0.2935, 0.9648, 0.953], ["O", 0.0042, 0.382, 0.5529], ["O", 0.6347, 0.1195, 0.9737], ["O", 0.6914, 0.723, 0.6473], ["O", 0.8731, 0.0975, 0.795], ["Pr", 0.537, 0.8517, 0.6391], ["O", 0.6172, 0.1317, 0.451], ["Pr", 0.4905, 0.0213, 0.9256], ["O", 0.2936, 0.5116, 0.7792], ["O", 0.788, 0.4993, 0.9498], ["Ga", 0.4807, 0.9184, 0.8165], ["O", 0.6515, 0.2357, 0.798], ["O", 0.0633, 0.6289, 0.5394], ["Ga", 0.889, 0.9603, 0.9214], ["O", 0.5322, 0.9123, 0.8695], ["Pr", 0.0244, 0.635, 0.6109], ["O", 0.8919, 0.3475, 0.8763], ["Ga", 0.523, 0.1984, 0.8304], ["O", 0.933, 0.5899, 0.7166], ["O", 0.1186, 0.8591, 0.5409], ["O", 0.7886, 0.9256, 0.9641], ["O", 0.2465, 0.0958, 0.8778], ["O", 0.9509, 0.9586, 0.7218], ["O", 0.3952, 0.7838, 0.8128], ["O", 0.9867, 0.4423, 0.4725], ["O", 0.2632, 0.3018, 0.4749], ["O", 0.3657, 0.5259, 0.861], ["Pr", 0.2382, 0.1289, 0.802], ["Pr", 0.0536, 0.1935, 0.8934], ["O", 0.5422, 0.3194, 0.7225], ["O", 0.368, 0.4385, 0.6853], ["O", 0.6001, 0.6483, 0.4431], ["Pr", 0.3635, 0.3553, 0.9086], ["O", 0.5855, 0.7836, 0.5685], ["O", 0.1149, 0.599, 0.9816], ["O", 0.4965, 0.9371, 0.4813], ["O", 0.0394, 0.4378, 0.7738], ["Ga", 0.2815, 0.7431, 0.6612], ["Pr", 0.9982, 0.4932, 0.9262], ["Ga", 0.683, 0.66, 0.5937], ["O", 0.3222, 0.9119, 0.657], ["O", 0.2338, 0.0037, 0.739], ["O", 0.5925, 0.1605, 0.8792], ["O", 0.2581, 0.2118, 0.6592], ["Pr", 0.6912, 0.6712, 0.8065], ["Pr", 0.655, 0.1308, 0.723], ["O", 0.6708, 0.9264, 0.6976], ["Pr", 0.087, 0.2819, 0.6121], ["Pr", 0.4242, 0.152, 0.6172], ["Ga", 0.2005, 0.7212, 0.5334], ["Ga", 0.9541, 0.9597, 0.7772], ["Ga", 0.6319, 0.3703, 0.7651], ["O", 0.9413, 0.9982, 0.4801], ["O", 0.62, 0.6658, 0.8725], ["O", 0.7715, 0.2912, 0.4746], ["Ga", 0.3596, 0.9909, 0.7053], ["O", 0.2678, 0.3234, 0.5677], ["O", 0.8426, 0.5509, 0.8053], ["O", 0.5169, 0.8012, 0.9489], ["O", 0.089, 0.2526, 0.8262], ["O", 0.0822, 0.682, 0.7925], ["O", 0.0982, 0.1271, 0.5578], ["Ga", 0.5906, 0.8386, 0.7362], ["O", 0.338, 0.01, 0.5731], ["O", 0.326, 0.4896, 0.9584], ["O", 0.3136, 0.6026, 0.5474], ["O", 0.6368, 0.5364, 0.5232], ["O", 0.8088, 0.9998, 0.5545], ["O", 0.9491, 0.2856, 0.9561], ["Ga", 0.2076, 0.9576, 0.9038], ["Pr", 0.0252, 0.7872, 0.8536], ["Pr", 0.0945, 0.1394, 0.705], ["O", 0.1242, 0.1329, 0.9769], ["O", 0.1338, 0.1223, 0.4515], ["O", 0.2875, 0.7449, 0.4828], ["Pr", 0.3578, 0.4765, 0.6124], ["O", 0.6516, 0.6897, 0.7336], ["O", 0.2079, 0.6896, 0.7064], ["Pr", 0.7098, 0.3295, 0.619], ["O", 0.4566, 0.1171, 0.6946], ["O", 0.4936, 0.1777, 0.5405], ["O", 0.7467, 0.176, 0.6686], ["O", 0.1587, 0.3708, 0.9013], ["Pr", 0.5752, 0.5471, 0.6809], ["O", 0.7849, 0.3618, 0.7449], ["O", 0.5047, 0.3283, 0.6252], ["O", 0.4425, 0.0726, 0.8057], ["O", 0.4518, 0.4801, 0.4726], ["O", 0.5962, 0.0282, 0.6109], ["O", 0.6224, 0.8974, 0.7882], ["O", 0.4046, 0.1933, 0.9531], ["Pr", 0.4935, 0.6671, 0.5133], ["Pr", 0.9151, 0.8396, 0.5281], ["Pr", 0.5975, 0.9967, 0.5425], ["O", 0.7732, 0.469, 0.6648], ["Pr", 0.5826, 0.3376, 0.5087], ["O", 0.5918, 0.5343, 0.6093], ["Ga", 0.4166, 0.4661, 0.8104], ["O", 0.8297, 0.8522, 0.8843], ["O", 0.8066, 0.7337, 0.4796], ["O", 0.94, 0.8246, 0.6342], ["Pr", 0.1684, 0.4503, 0.5179], ["Pr", 0.9066, 0.1905, 0.532], ["O", 0.1505, 0.4843, 0.6346], ["O", 0.045, 0.9684, 0.9091], ["Pr", 0.7259, 0.7167, 0.9266], ["O", 0.6347, 0.6378, 0.9887], ["Ga", 0.8797, 0.4288, 0.7037], ["Pr", 0.8953, 0.3124, 0.8057], ["Pr", 0.7481, 0.9958, 0.839], ["Pr", 0.4141, 0.7164, 0.881], ["Pr", 0.2742, 0.1424, 0.5249], ["Ga", 0.9664, 0.5849, 0.7723], ["O", 0.8327, 0.6557, 0.5715], ["O", 0.434, 0.8606, 0.728], ["O", 0.8442, 0.1005, 0.8975], ["O", 0.0461, 0.0798, 0.6434], ["Pr", 0.8475, 0.7826, 0.6938], ["O", 0.8624, 0.8426, 0.803], ["Pr", 0.8413, 0.0362, 0.6288], ["Pr", 0.1569, 0.4682, 0.8321], ["O", 0.5693, 0.4933, 0.7937]]}, "definitions": "The barrier for holes is the channel's valence edge less the insulator's, and that for electrons is the insulator's conduction edge less the channel's. By our own rule, the glass's valence edge passes over one filled level for every 20 anions, which in oxides usually puts it 0.2 to 0.7 eV under the highest, and with nitrogen can put it further. Its conduction edge passes over up to as many empty levels that are spread over fewer than ten atoms.", "run_times": ["r²SCAN and HSE06 on the channel's crystal in our DFT code (8 atoms): 44 s on 16 vCPUs (Intel Xeon).", "melt, quench and vibrations of the glass with PET-MAD, 6 runs (100 atoms): 1,234 to 2,004 s each on 4 vCPUs (AMD EPYC, Intel Xeon).", "r²SCAN relaxation of the glass in our DFT code, 6 runs (100 atoms): 270 to 1,003 s each on 16 vCPUs (AMD EPYC, Intel Xeon).", "levels of the glass in our DFT code, once with HSE06 and twice with dielectric-dependent PBE0, 6 runs (100 atoms): 258 to 734 s each on 16 vCPUs (AMD EPYC, Intel Xeon).", "melt and quench of the insulator on the channel with PET-MAD, 10 runs (229 atoms): 833 to 2,059 s each on 16 vCPUs (AMD EPYC, Intel Xeon).", "r²SCAN relaxation of the stack in our DFT code, 10 runs (229 atoms): 389 to 681 s each on 16 vCPUs (AMD EPYC, Intel Xeon)."]}